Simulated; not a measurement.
{"formula": "Ba6Ni25S27", "space_group": "Pm-3m", "property": "plasma frequency and Fermi velocity", "method": {"name": "r²SCAN", "program": "The DFT code and BoltzTraP2 26.3.1", "known_error": "In our tests on 28 metals, its plasma frequencies missed the measured ones by 13% in the median and were mostly too high, most of all in the magnets Fe and FeSn, at 1.7 and 2.6 times the measured."}, "notes": ["BoltzTraP2 interpolated the bands from 168 irreducible k-points. The sums over the Fermi surface are at 300 K, without spin–orbit coupling. The plasma frequency is Drude's, unscreened. All electrons are taken to have one mean free path λ, which isn't calculated. Correlations that make electrons heavier are left out.", "These are the figures of the magnetic order that is given, and can change much with that order.", "The remaining notes are on the crystal's structure and ground state.", "r²SCAN can give a metal moments that are too large, or that the real one lacks, and can choose the wrong order."], "caution": "The crystal's structure or ground state is in some doubt; see the notes after the results.", "structure": {"cell": {"a": 10.02}, "sites": [["Ba", "6e", 0.3054, 0, 0], ["Ni", "1b", 0.5, 0.5, 0.5], ["Ni", "24m", 0.366, 0.366, 0.1404], ["S", "1a", 0, 0, 0], ["S", "6f", 0.2567, 0.5, 0.5], ["S", "8g", 0.2225, 0.2225, 0.2225], ["S", "12h", 0.2636, 0.5, 0]], "relaxed_in": "r²SCAN", "starting_structure": "a measured one from the Crystallography Open Database"}, "values": {"plasma_frequency_eV": 1.28, "rms_fermi_velocity_1e5_m_per_s": 1.22, "resistivity_times_mean_free_path_1e-16_ohm_m2": 41.4, "spin_polarisation_of_current_percent": -28}, "ground_state": {"method": "r²SCAN", "program": "dft", "energy_above_hull_meV_per_atom": 41, "magnetic_order": "ferrimagnetic", "kind_of_order_is_decided_in_this_method": false}, "notes_on_the_results": {"notes": ["The mean plasma frequency is 0.76 eV for the majority spin and 1.02 eV for the minority spin, which add in squares. In these sums the two spins have 0.35 and 0.37 states per eV and atom, with root-mean-square velocities of 1.05 and 1.37 × 10⁵ m/s. With one relaxation time, the current's spin polarisation is 28%, in favour of the minority spin.", "The remaining notes are on the crystal's structure and ground state.", "The magnetic order is undecided, since the lowest states are too close to rank with confidence."]}, "run_times": {"this_property": ["r²SCAN single point with band energies, 18 runs (58 atoms, 128 k-points, spin-polarised): from 96 s (bands at 10 k-points) to 7.8 min (bands at 108 k-points) on 16 vCPUs (AMD EPYC), summing to 81 min.", "BoltzTraP2, band interpolation and Boltzmann transport, 5 runs (58 atoms): from 4 s (59 bands, 84 irreducible k-points) to 10 s (59 bands, 168 irreducible k-points) on 4 vCPUs (AMD EPYC), summing to 30 s.", "Together these used 22 vCPU-hours."]}}